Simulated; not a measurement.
{"series": "the O vacancy in a stack of SiO₂ on strained Si₀.₇₅Ge₀.₂₅(001), by its depth at interface 2, strained Si₀.₇₅Ge₀.₂₅(001) under SiO₂", "what_changes": "its depth, and with it the local bonds and strain, and the potential of any built-in field, which in a glass is an accident of this small cell", "about": "These values are gathered from the members' own records, and the series may have further members that aren't given here. A pair of members is compared in the methods that have both. The methods disagree on it if two put it in opposite orders, each by more than any stated margin, and it's otherwise too close to tell if one is within that margin. Signs are counted likewise. A percentage is null where the mean size is within the margin. Agreement between methods doesn't show that they're right.", "quantities": [{"quantity": "the formation energy of charge 0, in eV, with atoms exchanged with their elements", "methods_and_checks": ["Plane-wave PAW DFT, with waves that fade out about a cutoff of 510 eV and end at 561, the one k-point (¼, ¼, ¼) and 0.01 eV of Gaussian smearing. The meta-GGA r²SCAN and the screened hybrid HSE06 each relaxed all the atoms, at a fixed lattice. Each cell is a periodic stack of 200 to 350 atoms or so, and a charge's images are corrected for in a model of layered dielectrics. Each charge has the lowest form that a search found near that site with the charge kept at the defect. Where a level lies outside the stack's gap, one of its charges is only metastable, and may lie several eV over a form that gives its carrier to the bands. A layer's band edges are calculated apart, in the same functional on a k-mesh, and lined up by the potential at its inner atoms. They are the bulk material's, and lack a thin layer's confinement, though a monolayer's are those of the lone sheet. A crystal's have r²SCAN's shift from spin–orbit coupling, which nothing else has, and a glass's lie in the tails of its bands. Against 10 measured levels of dangling bonds at Si and SiC under SiO₂, HSE06 was 0.58 eV off on average (28% of the gap). That failed our check, as it did no better between like cases than predicting no change. On Si its +1/0 levels were on average 0.31 eV too low (28%), and its 0/−1 levels 0.13 eV too high (12%). On SiC those of a C adatom over a second-layer C, which may not be the measured centre, were 2.01 eV too high (62%). Against 46 measured levels of main-group defects in bulk crystals, placed in the middle of such stacks' channels, HSE06 gave a value for 43, and was 0.13 eV off on average (7% of the gap). That missed our marks, but beat predicting no change between like cases. Against 24 measured levels of transition metals placed likewise, HSE06 was 0.18 eV off on average (13% of the gap). That passed our check. Against 9 measured levels in insulators, which are less surely assigned, HSE06 gave a value for 7, and was 0.54 eV off on average (8% of the insulator's calculated gap), mostly too low. That missed our marks, but beat predicting no change between like cases. Against 36 measured valence offsets at insulators, HSE06 was 0.73 eV off on average (36% of their size), mostly too low. That missed our marks, but beat predicting no change between like cases. HSE06's isotropic hyperfine couplings were a median of 22% from 9 measured ones. That missed our marks, but beat predicting no change between like cases. On SiO₂ on strained Si₀.₇₅Ge₀.₂₅(001): The disorder of so small a cell leaves a built-in field of about 0.5 V/nm in the film, in HSE06, which shifts its levels with depth. The alloy's order has two planes of pure Si and two of half Ge in turn, which a trend with depth will follow. The three planes beside interface 2 have no Ge."], "members": [{"member": "5.6 Å into the amorphous SiO₂ from interface 2, strained Si₀.₇₅Ge₀.₂₅(001) under SiO₂ (at O182, which was bonded to two Si)", "HSE06": 5.69, "HISS": 6.13, "r²SCAN": 5.85}, {"member": "4.5 Å into the amorphous SiO₂ from interface 2, strained Si₀.₇₅Ge₀.₂₅(001) under SiO₂ (at O150, which was bonded to two Si)", "HSE06": 5.76, "HISS": 6.24, "r²SCAN": 5.9}, {"member": "3.0 Å into the amorphous SiO₂ from interface 2, strained Si₀.₇₅Ge₀.₂₅(001) under SiO₂ (at O165, which was bonded to two Si)", "HSE06": 6.11, "HISS": 6.62, "r²SCAN": 6.23}, {"member": "2.1 Å into the amorphous SiO₂ from interface 2, strained Si₀.₇₅Ge₀.₂₅(001) under SiO₂ (at O189, which was bonded to two Si)", "HSE06": 5.99, "HISS": 6.5, "r²SCAN": 6.1}, {"member": "0.7 Å into the amorphous SiO₂ from interface 2, strained Si₀.₇₅Ge₀.₂₅(001) under SiO₂ (at O160, which was bonded to two Si)", "HSE06": 5.58, "HISS": 6.03, "r²SCAN": 5.72}, {"member": "0.2 Å into the Si₀.₇₅Ge₀.₂₅ from interface 2, strained Si₀.₇₅Ge₀.₂₅(001) under SiO₂ (at O205, which was bonded to two Si)", "note": "In a cell of twice the area, charge +1 didn't stay at the defect or gave no result, so it may be bound only by the small cell.", "HSE06": 5.28, "HISS": 5.71, "r²SCAN": 5.42}], "agreement": {"margin": 0.05, "all methods": {"on_each_member's_sign": {"agree": 6, "disagree": 0}, "on_each_pair's_order": {"agree": 14, "disagree": 0, "too_close_to_tell": 1}}, "HISS against HSE06": {"on_each_member's_sign": {"agree": 6, "disagree": 0}, "on_each_pair's_order": {"agree": 15, "disagree": 0}, "mean_difference": 0.47, "mean_absolute_difference_as_percent_of_the_mean_size": 8.2, "mean_absolute_difference_in_changes_between_members_as_percent_of_their_mean_size": 11.7}, "r²SCAN against HSE06": {"on_each_member's_sign": {"agree": 6, "disagree": 0}, "on_each_pair's_order": {"agree": 14, "disagree": 0, "too_close_to_tell": 1}, "mean_difference": 0.135, "mean_absolute_difference_as_percent_of_the_mean_size": 2.4, "mean_absolute_difference_in_changes_between_members_as_percent_of_their_mean_size": 5.7}}}, {"quantity": "the level +2/+1, in eV over the valence edge of Si₀.₇₅Ge₀.₂₅", "methods_and_checks": ["Plane-wave PAW DFT, with waves that fade out about a cutoff of 510 eV and end at 561, the one k-point (¼, ¼, ¼) and 0.01 eV of Gaussian smearing. The meta-GGA r²SCAN and the screened hybrid HSE06 each relaxed all the atoms, at a fixed lattice. Each cell is a periodic stack of 200 to 350 atoms or so, and a charge's images are corrected for in a model of layered dielectrics. Each charge has the lowest form that a search found near that site with the charge kept at the defect. Where a level lies outside the stack's gap, one of its charges is only metastable, and may lie several eV over a form that gives its carrier to the bands. A layer's band edges are calculated apart, in the same functional on a k-mesh, and lined up by the potential at its inner atoms. They are the bulk material's, and lack a thin layer's confinement, though a monolayer's are those of the lone sheet. A crystal's have r²SCAN's shift from spin–orbit coupling, which nothing else has, and a glass's lie in the tails of its bands. Against 10 measured levels of dangling bonds at Si and SiC under SiO₂, HSE06 was 0.58 eV off on average (28% of the gap). That failed our check, as it did no better between like cases than predicting no change. On Si its +1/0 levels were on average 0.31 eV too low (28%), and its 0/−1 levels 0.13 eV too high (12%). On SiC those of a C adatom over a second-layer C, which may not be the measured centre, were 2.01 eV too high (62%). Against 46 measured levels of main-group defects in bulk crystals, placed in the middle of such stacks' channels, HSE06 gave a value for 43, and was 0.13 eV off on average (7% of the gap). That missed our marks, but beat predicting no change between like cases. Against 24 measured levels of transition metals placed likewise, HSE06 was 0.18 eV off on average (13% of the gap). That passed our check. Against 9 measured levels in insulators, which are less surely assigned, HSE06 gave a value for 7, and was 0.54 eV off on average (8% of the insulator's calculated gap), mostly too low. That missed our marks, but beat predicting no change between like cases. Against 36 measured valence offsets at insulators, HSE06 was 0.73 eV off on average (36% of their size), mostly too low. That missed our marks, but beat predicting no change between like cases. HSE06's isotropic hyperfine couplings were a median of 22% from 9 measured ones. That missed our marks, but beat predicting no change between like cases. On SiO₂ on strained Si₀.₇₅Ge₀.₂₅(001): The disorder of so small a cell leaves a built-in field of about 0.5 V/nm in the film, in HSE06, which shifts its levels with depth. The alloy's order has two planes of pure Si and two of half Ge in turn, which a trend with depth will follow. The three planes beside interface 2 have no Ge."], "members": [{"member": "4.5 Å into the amorphous SiO₂ from interface 2, strained Si₀.₇₅Ge₀.₂₅(001) under SiO₂ (at O150, which was bonded to two Si)", "note": "In HSE06 these two charges are never the lowest together.", "HSE06": -0.35, "HISS": -0.25, "TASK": -0.91, "r²SCAN": -0.69}, {"member": "2.1 Å into the amorphous SiO₂ from interface 2, strained Si₀.₇₅Ge₀.₂₅(001) under SiO₂ (at O189, which was bonded to two Si)", "note": "In HSE06 these two charges are never the lowest together."}, {"member": "0.7 Å into the amorphous SiO₂ from interface 2, strained Si₀.₇₅Ge₀.₂₅(001) under SiO₂ (at O160, which was bonded to two Si)", "note": "In HSE06 these two charges are never the lowest together.", "HSE06": -0.2, "HISS": -0.15, "TASK": -0.55, "r²SCAN": -0.42}, {"member": "0.2 Å into the Si₀.₇₅Ge₀.₂₅ from interface 2, strained Si₀.₇₅Ge₀.₂₅(001) under SiO₂ (at O205, which was bonded to two Si)", "note": "In a cell of twice the area, charge +1 didn't stay at the defect or gave no result, so it may be bound only by the small cell.", "HSE06": -1.04, "HISS": -1.0}]}, {"quantity": "the level +2/0, in eV over the valence edge of Si₀.₇₅Ge₀.₂₅", "methods_and_checks": ["Plane-wave PAW DFT, with waves that fade out about a cutoff of 510 eV and end at 561, the one k-point (¼, ¼, ¼) and 0.01 eV of Gaussian smearing. The meta-GGA r²SCAN and the screened hybrid HSE06 each relaxed all the atoms, at a fixed lattice. Each cell is a periodic stack of 200 to 350 atoms or so, and a charge's images are corrected for in a model of layered dielectrics. Each charge has the lowest form that a search found near that site with the charge kept at the defect. Where a level lies outside the stack's gap, one of its charges is only metastable, and may lie several eV over a form that gives its carrier to the bands. A layer's band edges are calculated apart, in the same functional on a k-mesh, and lined up by the potential at its inner atoms. They are the bulk material's, and lack a thin layer's confinement, though a monolayer's are those of the lone sheet. A crystal's have r²SCAN's shift from spin–orbit coupling, which nothing else has, and a glass's lie in the tails of its bands. Against 10 measured levels of dangling bonds at Si and SiC under SiO₂, HSE06 was 0.58 eV off on average (28% of the gap). That failed our check, as it did no better between like cases than predicting no change. On Si its +1/0 levels were on average 0.31 eV too low (28%), and its 0/−1 levels 0.13 eV too high (12%). On SiC those of a C adatom over a second-layer C, which may not be the measured centre, were 2.01 eV too high (62%). Against 46 measured levels of main-group defects in bulk crystals, placed in the middle of such stacks' channels, HSE06 gave a value for 43, and was 0.13 eV off on average (7% of the gap). That missed our marks, but beat predicting no change between like cases. Against 24 measured levels of transition metals placed likewise, HSE06 was 0.18 eV off on average (13% of the gap). That passed our check. Against 9 measured levels in insulators, which are less surely assigned, HSE06 gave a value for 7, and was 0.54 eV off on average (8% of the insulator's calculated gap), mostly too low. That missed our marks, but beat predicting no change between like cases. Against 36 measured valence offsets at insulators, HSE06 was 0.73 eV off on average (36% of their size), mostly too low. That missed our marks, but beat predicting no change between like cases. HSE06's isotropic hyperfine couplings were a median of 22% from 9 measured ones. That missed our marks, but beat predicting no change between like cases. On SiO₂ on strained Si₀.₇₅Ge₀.₂₅(001): The disorder of so small a cell leaves a built-in field of about 0.5 V/nm in the film, in HSE06, which shifts its levels with depth. The alloy's order has two planes of pure Si and two of half Ge in turn, which a trend with depth will follow. The three planes beside interface 2 have no Ge."], "members": [{"member": "4.5 Å into the amorphous SiO₂ from interface 2, strained Si₀.₇₅Ge₀.₂₅(001) under SiO₂ (at O150, which was bonded to two Si)", "HSE06": -1.29, "HISS": -1.12, "TASK": -1.95, "r²SCAN": -1.54}, {"member": "2.1 Å into the amorphous SiO₂ from interface 2, strained Si₀.₇₅Ge₀.₂₅(001) under SiO₂ (at O189, which was bonded to two Si)", "HSE06": -1.48, "HISS": -1.27, "TASK": -2.17, "r²SCAN": -1.74}, {"member": "0.7 Å into the amorphous SiO₂ from interface 2, strained Si₀.₇₅Ge₀.₂₅(001) under SiO₂ (at O160, which was bonded to two Si)", "HSE06": -1.0, "HISS": -0.85, "TASK": -1.47, "r²SCAN": -1.24}], "agreement": {"margin": 0.05, "HISS against HSE06": {"on_each_member's_sign": {"agree": 3, "disagree": 0}, "on_each_pair's_order": {"agree": 3, "disagree": 0}, "mean_difference": 0.177, "mean_absolute_difference_as_percent_of_the_mean_size": 14.1, "mean_absolute_difference_in_changes_between_members_as_percent_of_their_mean_size": 12.5}, "TASK against HSE06": {"on_each_member's_sign": {"agree": 3, "disagree": 0}, "on_each_pair's_order": {"agree": 3, "disagree": 0}, "mean_difference": -0.607, "mean_absolute_difference_as_percent_of_the_mean_size": 48.3, "mean_absolute_difference_in_changes_between_members_as_percent_of_their_mean_size": 45.8}, "r²SCAN against HSE06": {"on_each_member's_sign": {"agree": 3, "disagree": 0}, "on_each_pair's_order": {"agree": 3, "disagree": 0}, "mean_difference": -0.25, "mean_absolute_difference_as_percent_of_the_mean_size": 19.9, "mean_absolute_difference_in_changes_between_members_as_percent_of_their_mean_size": 4.2}}}, {"quantity": "the level +1/0, in eV over the valence edge of Si₀.₇₅Ge₀.₂₅", "methods_and_checks": ["Plane-wave PAW DFT, with waves that fade out about a cutoff of 510 eV and end at 561, the one k-point (¼, ¼, ¼) and 0.01 eV of Gaussian smearing. The meta-GGA r²SCAN and the screened hybrid HSE06 each relaxed all the atoms, at a fixed lattice. Each cell is a periodic stack of 200 to 350 atoms or so, and a charge's images are corrected for in a model of layered dielectrics. Each charge has the lowest form that a search found near that site with the charge kept at the defect. Where a level lies outside the stack's gap, one of its charges is only metastable, and may lie several eV over a form that gives its carrier to the bands. A layer's band edges are calculated apart, in the same functional on a k-mesh, and lined up by the potential at its inner atoms. They are the bulk material's, and lack a thin layer's confinement, though a monolayer's are those of the lone sheet. A crystal's have r²SCAN's shift from spin–orbit coupling, which nothing else has, and a glass's lie in the tails of its bands. Against 10 measured levels of dangling bonds at Si and SiC under SiO₂, HSE06 was 0.58 eV off on average (28% of the gap). That failed our check, as it did no better between like cases than predicting no change. On Si its +1/0 levels were on average 0.31 eV too low (28%), and its 0/−1 levels 0.13 eV too high (12%). On SiC those of a C adatom over a second-layer C, which may not be the measured centre, were 2.01 eV too high (62%). Against 46 measured levels of main-group defects in bulk crystals, placed in the middle of such stacks' channels, HSE06 gave a value for 43, and was 0.13 eV off on average (7% of the gap). That missed our marks, but beat predicting no change between like cases. Against 24 measured levels of transition metals placed likewise, HSE06 was 0.18 eV off on average (13% of the gap). That passed our check. Against 9 measured levels in insulators, which are less surely assigned, HSE06 gave a value for 7, and was 0.54 eV off on average (8% of the insulator's calculated gap), mostly too low. That missed our marks, but beat predicting no change between like cases. Against 36 measured valence offsets at insulators, HSE06 was 0.73 eV off on average (36% of their size), mostly too low. That missed our marks, but beat predicting no change between like cases. HSE06's isotropic hyperfine couplings were a median of 22% from 9 measured ones. That missed our marks, but beat predicting no change between like cases. On SiO₂ on strained Si₀.₇₅Ge₀.₂₅(001): The disorder of so small a cell leaves a built-in field of about 0.5 V/nm in the film, in HSE06, which shifts its levels with depth. The alloy's order has two planes of pure Si and two of half Ge in turn, which a trend with depth will follow. The three planes beside interface 2 have no Ge."], "members": [{"member": "4.5 Å into the amorphous SiO₂ from interface 2, strained Si₀.₇₅Ge₀.₂₅(001) under SiO₂ (at O150, which was bonded to two Si)", "note": "In HSE06 these two charges are never the lowest together.", "HSE06": -2.22, "HISS": -1.99, "TASK": -2.99, "r²SCAN": -2.38}, {"member": "2.1 Å into the amorphous SiO₂ from interface 2, strained Si₀.₇₅Ge₀.₂₅(001) under SiO₂ (at O189, which was bonded to two Si)", "note": "In HSE06 these two charges are never the lowest together.", "HSE06": -2.28, "HISS": -2.03, "TASK": -3.19, "r²SCAN": -2.5}, {"member": "0.7 Å into the amorphous SiO₂ from interface 2, strained Si₀.₇₅Ge₀.₂₅(001) under SiO₂ (at O160, which was bonded to two Si)", "note": "In HSE06 these two charges are never the lowest together.", "HSE06": -1.79, "HISS": -1.56, "TASK": -2.39, "r²SCAN": -2.06}, {"member": "0.2 Å into the Si₀.₇₅Ge₀.₂₅ from interface 2, strained Si₀.₇₅Ge₀.₂₅(001) under SiO₂ (at O205, which was bonded to two Si)", "note": "In a cell of twice the area, charge +1 didn't stay at the defect or gave no result, so it may be bound only by the small cell.", "HSE06": -1.01, "HISS": -0.84}], "agreement": {"margin": 0.05, "HISS against HSE06": {"on_each_member's_sign": {"agree": 4, "disagree": 0}, "on_each_pair's_order": {"agree": 5, "disagree": 0, "too_close_to_tell": 1}, "mean_difference": 0.22, "mean_absolute_difference_as_percent_of_the_mean_size": 12.1, "mean_absolute_difference_in_changes_between_members_as_percent_of_their_mean_size": 5.7}, "TASK against HSE06": {"on_each_member's_sign": {"agree": 3, "disagree": 0}, "on_each_pair's_order": {"agree": 3, "disagree": 0}, "mean_difference": -0.76, "mean_absolute_difference_as_percent_of_the_mean_size": 36.2, "mean_absolute_difference_in_changes_between_members_as_percent_of_their_mean_size": 63.3}, "r²SCAN against HSE06": {"on_each_member's_sign": {"agree": 3, "disagree": 0}, "on_each_pair's_order": {"agree": 3, "disagree": 0}, "mean_difference": -0.217, "mean_absolute_difference_as_percent_of_the_mean_size": 10.3, "mean_absolute_difference_in_changes_between_members_as_percent_of_their_mean_size": 22.4}}}, {"quantity": "the formation energy of charge +2, in eV, with atoms exchanged with their elements and the Fermi level at the valence edge of Si₀.₇₅Ge₀.₂₅", "methods_and_checks": ["Plane-wave PAW DFT, with waves that fade out about a cutoff of 510 eV and end at 561, the one k-point (¼, ¼, ¼) and 0.01 eV of Gaussian smearing. The meta-GGA r²SCAN and the screened hybrid HSE06 each relaxed all the atoms, at a fixed lattice. Each cell is a periodic stack of 200 to 350 atoms or so, and a charge's images are corrected for in a model of layered dielectrics. Each charge has the lowest form that a search found near that site with the charge kept at the defect. Where a level lies outside the stack's gap, one of its charges is only metastable, and may lie several eV over a form that gives its carrier to the bands. A layer's band edges are calculated apart, in the same functional on a k-mesh, and lined up by the potential at its inner atoms. They are the bulk material's, and lack a thin layer's confinement, though a monolayer's are those of the lone sheet. A crystal's have r²SCAN's shift from spin–orbit coupling, which nothing else has, and a glass's lie in the tails of its bands. Against 10 measured levels of dangling bonds at Si and SiC under SiO₂, HSE06 was 0.58 eV off on average (28% of the gap). That failed our check, as it did no better between like cases than predicting no change. On Si its +1/0 levels were on average 0.31 eV too low (28%), and its 0/−1 levels 0.13 eV too high (12%). On SiC those of a C adatom over a second-layer C, which may not be the measured centre, were 2.01 eV too high (62%). Against 46 measured levels of main-group defects in bulk crystals, placed in the middle of such stacks' channels, HSE06 gave a value for 43, and was 0.13 eV off on average (7% of the gap). That missed our marks, but beat predicting no change between like cases. Against 24 measured levels of transition metals placed likewise, HSE06 was 0.18 eV off on average (13% of the gap). That passed our check. Against 9 measured levels in insulators, which are less surely assigned, HSE06 gave a value for 7, and was 0.54 eV off on average (8% of the insulator's calculated gap), mostly too low. That missed our marks, but beat predicting no change between like cases. Against 36 measured valence offsets at insulators, HSE06 was 0.73 eV off on average (36% of their size), mostly too low. That missed our marks, but beat predicting no change between like cases. HSE06's isotropic hyperfine couplings were a median of 22% from 9 measured ones. That missed our marks, but beat predicting no change between like cases. On SiO₂ on strained Si₀.₇₅Ge₀.₂₅(001): The disorder of so small a cell leaves a built-in field of about 0.5 V/nm in the film, in HSE06, which shifts its levels with depth. The alloy's order has two planes of pure Si and two of half Ge in turn, which a trend with depth will follow. The three planes beside interface 2 have no Ge."], "members": [{"member": "4.5 Å into the amorphous SiO₂ from interface 2, strained Si₀.₇₅Ge₀.₂₅(001) under SiO₂ (at O150, which was bonded to two Si)", "HSE06": 8.33, "HISS": 8.48, "r²SCAN": 8.97}, {"member": "2.1 Å into the amorphous SiO₂ from interface 2, strained Si₀.₇₅Ge₀.₂₅(001) under SiO₂ (at O189, which was bonded to two Si)", "HSE06": 8.94, "HISS": 9.04, "r²SCAN": 9.57}, {"member": "0.7 Å into the amorphous SiO₂ from interface 2, strained Si₀.₇₅Ge₀.₂₅(001) under SiO₂ (at O160, which was bonded to two Si)", "HSE06": 7.58, "HISS": 7.74, "r²SCAN": 8.19}, {"member": "0.2 Å into the Si₀.₇₅Ge₀.₂₅ from interface 2, strained Si₀.₇₅Ge₀.₂₅(001) under SiO₂ (at O205, which was bonded to two Si)", "note": "In a cell of twice the area, charge +1 didn't stay at the defect or gave no result, so it may be bound only by the small cell.", "HSE06": 7.33, "HISS": 7.55, "r²SCAN": 7.8}], "agreement": {"margin": 0.05, "all methods": {"on_each_member's_sign": {"agree": 4, "disagree": 0}, "on_each_pair's_order": {"agree": 6, "disagree": 0}}, "HISS against HSE06": {"on_each_member's_sign": {"agree": 4, "disagree": 0}, "on_each_pair's_order": {"agree": 6, "disagree": 0}, "mean_difference": 0.157, "mean_absolute_difference_as_percent_of_the_mean_size": 2.0, "mean_absolute_difference_in_changes_between_members_as_percent_of_their_mean_size": 6.6}, "r²SCAN against HSE06": {"on_each_member's_sign": {"agree": 4, "disagree": 0}, "on_each_pair's_order": {"agree": 6, "disagree": 0}, "mean_difference": 0.588, "mean_absolute_difference_as_percent_of_the_mean_size": 7.3, "mean_absolute_difference_in_changes_between_members_as_percent_of_their_mean_size": 9.5}}}, {"quantity": "the formation energy of charge +1, in eV, with atoms exchanged with their elements and the Fermi level at the valence edge of Si₀.₇₅Ge₀.₂₅", "methods_and_checks": ["Plane-wave PAW DFT, with waves that fade out about a cutoff of 510 eV and end at 561, the one k-point (¼, ¼, ¼) and 0.01 eV of Gaussian smearing. The meta-GGA r²SCAN and the screened hybrid HSE06 each relaxed all the atoms, at a fixed lattice. Each cell is a periodic stack of 200 to 350 atoms or so, and a charge's images are corrected for in a model of layered dielectrics. Each charge has the lowest form that a search found near that site with the charge kept at the defect. Where a level lies outside the stack's gap, one of its charges is only metastable, and may lie several eV over a form that gives its carrier to the bands. A layer's band edges are calculated apart, in the same functional on a k-mesh, and lined up by the potential at its inner atoms. They are the bulk material's, and lack a thin layer's confinement, though a monolayer's are those of the lone sheet. A crystal's have r²SCAN's shift from spin–orbit coupling, which nothing else has, and a glass's lie in the tails of its bands. Against 10 measured levels of dangling bonds at Si and SiC under SiO₂, HSE06 was 0.58 eV off on average (28% of the gap). That failed our check, as it did no better between like cases than predicting no change. On Si its +1/0 levels were on average 0.31 eV too low (28%), and its 0/−1 levels 0.13 eV too high (12%). On SiC those of a C adatom over a second-layer C, which may not be the measured centre, were 2.01 eV too high (62%). Against 46 measured levels of main-group defects in bulk crystals, placed in the middle of such stacks' channels, HSE06 gave a value for 43, and was 0.13 eV off on average (7% of the gap). That missed our marks, but beat predicting no change between like cases. Against 24 measured levels of transition metals placed likewise, HSE06 was 0.18 eV off on average (13% of the gap). That passed our check. Against 9 measured levels in insulators, which are less surely assigned, HSE06 gave a value for 7, and was 0.54 eV off on average (8% of the insulator's calculated gap), mostly too low. That missed our marks, but beat predicting no change between like cases. Against 36 measured valence offsets at insulators, HSE06 was 0.73 eV off on average (36% of their size), mostly too low. That missed our marks, but beat predicting no change between like cases. HSE06's isotropic hyperfine couplings were a median of 22% from 9 measured ones. That missed our marks, but beat predicting no change between like cases. On SiO₂ on strained Si₀.₇₅Ge₀.₂₅(001): The disorder of so small a cell leaves a built-in field of about 0.5 V/nm in the film, in HSE06, which shifts its levels with depth. The alloy's order has two planes of pure Si and two of half Ge in turn, which a trend with depth will follow. The three planes beside interface 2 have no Ge."], "members": [{"member": "4.5 Å into the amorphous SiO₂ from interface 2, strained Si₀.₇₅Ge₀.₂₅(001) under SiO₂ (at O150, which was bonded to two Si)", "HSE06": 7.98, "HISS": 8.23, "r²SCAN": 8.28}, {"member": "2.1 Å into the amorphous SiO₂ from interface 2, strained Si₀.₇₅Ge₀.₂₅(001) under SiO₂ (at O189, which was bonded to two Si)", "HSE06": 8.27, "HISS": 8.53, "r²SCAN": 8.6}, {"member": "0.7 Å into the amorphous SiO₂ from interface 2, strained Si₀.₇₅Ge₀.₂₅(001) under SiO₂ (at O160, which was bonded to two Si)", "HSE06": 7.38, "HISS": 7.59, "r²SCAN": 7.78}, {"member": "0.2 Å into the Si₀.₇₅Ge₀.₂₅ from interface 2, strained Si₀.₇₅Ge₀.₂₅(001) under SiO₂ (at O205, which was bonded to two Si)", "note": "In a cell of twice the area, charge +1 didn't stay at the defect or gave no result, so it may be bound only by the small cell.", "HSE06": 6.29, "HISS": 6.55}], "agreement": {"margin": 0.05, "all methods": {"on_each_member's_sign": {"agree": 4, "disagree": 0}, "on_each_pair's_order": {"agree": 6, "disagree": 0}}, "HISS against HSE06": {"on_each_member's_sign": {"agree": 4, "disagree": 0}, "on_each_pair's_order": {"agree": 6, "disagree": 0}, "mean_difference": 0.245, "mean_absolute_difference_as_percent_of_the_mean_size": 3.3, "mean_absolute_difference_in_changes_between_members_as_percent_of_their_mean_size": 2.4}, "r²SCAN against HSE06": {"on_each_member's_sign": {"agree": 3, "disagree": 0}, "on_each_pair's_order": {"agree": 3, "disagree": 0}, "mean_difference": 0.343, "mean_absolute_difference_as_percent_of_the_mean_size": 4.4, "mean_absolute_difference_in_changes_between_members_as_percent_of_their_mean_size": 11.2}}}]}